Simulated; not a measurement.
{"formula": "La2TaNbN5", "space_group": "Cmc2_1", "property": "optical response and colour of a metal", "method": {"name": "r²SCAN", "program": "dft", "known_error": "In our tests on 21 metals, its reflectance near 633 nm missed the measured one by 4 percentage points in the median, but by 19 to 28 in copper, TiN and AuAl₂, and in an earlier test by 38 in VN."}, "notes": ["The spectrum is that of independent particles, without local fields or spin–orbit coupling. The free electrons' damping isn't calculated, but taken as 0.1 eV. The transitions between bands are smeared by 0.1 eV, and their lifetimes, which would smooth peaks and dips, are left out.", "A reflectance is a flat surface's at normal incidence, and the colour is that of its mirror reflection in daylight. They and ε are means over polarisations. The film is free-standing and has that mean ε, and the sunlight is AM1.5G. The sphere is far smaller than the wavelength, and a value for a range is a mean over photon energy. The dip is the lowest clear local minimum from 390 to 750 nm, and its place is only rough.", "r²SCAN misplaces the f levels of La, so the transitions from or to them are unreliable.", "The lowest plasmon is taken as the first energy at which ε₁ rises through zero with an ε₂ under 2, or under 5 if that zero is sharp. The strongest peak of energy loss can lie far higher. Over 8 eV ε₁ often grazes zero, so the plasmon can be many eV wide, and another zero could have counted. Its energy hasn't been tested against measurement."], "values": {"unscreened_plasma_energy_of_free_electrons_eV": 1.88, "least_unscreened_plasma_energy_over_polarisations_eV": 1.45, "polarisation_of_plasmon_and_onset": "along a", "lowest_plasmon_eV": 13.52, "interband_onset_eV": null, "reflectance_percent": {"450 nm": 32, "550 nm": 28, "633 nm": 23, "650 nm": 22}, "permittivity_at_633_nm": {"ε1": 7.8, "ε2": 1.8}, "dip_in_reflectance": {"wavelength_nm": 730, "reflectance_percent": 19}, "interband_ε2": {"0.5 eV": 23, "0.75 eV": 19, "1 eV": 5.5, "1.25 eV": 3.6, "1.5 eV": 4.2, "2 eV": 1.8, "3 eV": 5.8, "5 eV": 7.3}, "colour_CIELAB": {"L*": 59, "a*": -3, "b*": -6, "C*": 7}, "sunlight_absorbed_by_an_opaque_piece_percent": 69, "daylight_through_a_10_nm_film_percent": 65, "width_of_hyperbolic_range_eV": 0.13, "absorption_of_a_small_sphere_in_water_um2_per_um3": {"400 to 700 nm": 5.6, "700 to 1350 nm": 8.5}, "mean_interband_ε2_from_800_to_2500_nm": 11}, "structure": {"cell": {"a": 3.408, "b": 13.585, "c": 10.909}, "sites": [["La", "4a", 0, 0.1066, 0], ["La", "4a", 0, 0.147, 0.3987], ["Ta", "4a", 0, 0.2244, 0.6744], ["Nb", "4a", 0, 0.4662, 0.2298], ["N", "4a", 0, 0.0549, 0.6414], ["N", "4a", 0, 0.2784, 0.0485], ["N", "4a", 0, 0.316, 0.2969], ["N", "4a", 0, 0.3677, 0.6862], ["N", "4a", 0, 0.4921, 0.8974]], "relaxed_in": "r²SCAN", "starting_structure": "a calculated one from the Alexandria database"}, "ground_state": {"method": "r²SCAN", "program": "dft", "energy_above_hull_meV_per_atom": 78, "magnetic_order": "none"}, "notes_on_the_results": {"notes": ["The free electrons' plasma energy is 1.88 eV (2.3 along a, 1.5 along b and 1.8 along c). The plasmon is given for light polarised along a, where the crystal conducts best. That polarisation's ε₁ first rises through zero at 0.34 eV, but with an ε₂ of 33 that is too damped to count as a plasmon. The lowest zero that is sharp, or has little loss, is the plasmon at 13.52 eV.", "Up to 8 eV, the mean ε₂ of the transitions between bands has a local peak of 34 at 0.6 eV. For light polarised along a, the ε₂ of the transitions between bands is already over 1 at 0.3 eV, the lowest energy that is looked at, so no onset is given. A clear window, in which it stays under 1 just above the plasmon, is looked for only where the plasmon lies under 5 eV.", "At 633 nm, depending on the polarisation, it reflects 21% along a, 25% along b and 23% along c, a contrast of 4 points.", "Between 0.5 and 5 eV, a small sphere of it in water absorbs with its most prominent peak at 1.26 eV, where its cross-section for each volume is 12 μm² per μm³ and ε is −2.4 + 4.3i for the polarisation that absorbs most. By 5 eV that cross-section has risen further, to 30. The sphere's plasmon needs ε₁ near −3.5 and a small ε₂.", "From 1.00 eV to 1.13 eV the crystal is hyperbolic: ε₁ is negative for one polarisation and positive for another, and in both larger in size than ε₂. The loss matters least at 1.02 eV, where ε is −9.9 + 8.4i along a, 5.1 + 4.3i along b and 2.9 + 3.8i along c. Its lower end is set by the positive ε₁, and just beyond it ε is 4.5 + 4.7i along b. Its upper end is set by the negative ε₁, and just beyond it ε is −5.5 + 5.7i along a."]}, "run_times": {"this_property": ["r²SCAN single point with independent-particle optics (18 atoms, 240 k-points, 120-point k-mesh for the optics, 221 bands, k·p interpolation between the k-points): 59 s on 16 vCPUs (AMD EPYC)."]}}